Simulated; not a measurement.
{"formula": "NH4GaF4", "space_group": "I4/mcm", "property": "Seebeck coefficient against doping and temperature", "of": {"carriers": "electrons"}, "method": {"name": "Boltzmann equation at a constant relaxation time, on r²SCAN's bands with spin–orbit coupling and without rVV10", "program": "The DFT code and BoltzTraP2 26.3.1", "known_error": "In our only tests with gaps over 1 eV in r²SCAN, on three oxides and TiCoSb, whose gaps reach 2.2 eV, it fell short of all 14 measured coefficients, typically by a third."}, "notes": ["BoltzTraP2 interpolated the bands from 65 k-points that symmetry leaves distinct, and misses further points near the edges by about 1 meV.", "Each mass is that of one parabolic band with as many electrons and the same conductivity or Seebeck coefficient.", "The values without an axis are for grains of all orientations side by side.", "While one sign of carrier conducts, the coefficient depends on how the relaxation time changes with energy, and not on its length. The second set of values has scattering in proportion to the density of states, which in doped crystals missed measurements by more, nearly always falling short, and sometimes had the wrong sign.", "The highest power factor is sought among the dopings of 10¹⁷ to 10²¹ per cm³ that give the coefficient the carriers' own sign, and leave the Fermi level within 0.5 eV of the gap.", "Doping only moves the Fermi level in the static crystal's bands, which is crude at 10²¹ per cm³. Phonon drag and polarons are left out, and whether the crystal can be so doped or so heated isn't calculated.", "The remaining notes are on the crystal's structure and ground state.", "A real form can lie above another if it is made at high pressure or temperature. DFT can also misrank two forms, as r²SCAN puts rutile above anatase, and hcp Co above bcc.", "The gap in r²SCAN+rVV10 is typically 20 to 30% too narrow, by our tests."], "caution": "Some of these results are doubtful; see the notes after them.", "values": {"net_doping_per_cm3": [1e+18, 1e+19, 1e+20, 1e+21], "seebeck_coefficient_microvolt_per_K": {"300 K": [-410, -218, -71, null], "600 K": [-500, -304, -128, null], "900 K": [-553, -356, -171, null]}, "seebeck_coefficient_with_scattering_by_density_of_states_microvolt_per_K": {"300 K": [-361, -176, -47, null], "600 K": [-452, -258, -93, null], "900 K": [-504, -308, -129, null]}, "seebeck_coefficient_by_axis_microvolt_per_K": {"a": {"300 K": [-410, -218, -71, null], "600 K": [-500, -304, -129, null], "900 K": [-553, -356, -171, null]}, "c": {"300 K": [-409, -218, -71, null], "600 K": [-499, -303, -127, null], "900 K": [-551, -354, -169, null]}}, "conductivity_over_relaxation_time_1e18_per_ohm_m_s": {"300 K": [0.053, 0.53, 5.2, null], "600 K": [0.052, 0.52, 5.1, null], "900 K": [0.051, 0.51, 5.0, null]}, "conductivity_over_relaxation_time_by_axis_1e18_per_ohm_m_s": {"a": {"300 K": [0.054, 0.54, 5.2, null], "600 K": [0.053, 0.53, 5.2, null], "900 K": [0.052, 0.52, 5.1, null]}, "c": {"300 K": [0.052, 0.52, 5.1, null], "600 K": [0.051, 0.51, 5.0, null], "900 K": [0.05, 0.5, 4.9, null]}}, "fermi_level_above_the_conduction_band_bottom_eV": {"300 K": [-0.06, 0.01, 0.14, null], "600 K": [-0.17, -0.04, 0.13, null], "900 K": [-0.3, -0.12, 0.1, null]}, "conductivity_mass_in_electron_masses": {"300 K": [0.53, 0.53, 0.54, null], "600 K": [0.54, 0.54, 0.55, null], "900 K": [0.55, 0.55, 0.56, null]}, "seebeck_mass_in_electron_masses": {"300 K": [0.52, 0.52, 0.53, null], "600 K": [0.52, 0.52, 0.53, null], "900 K": [0.53, 0.53, 0.53, null]}, "highest_power_factor_over_relaxation_time_1e10_W_per_m_K2_s": {"300 K": 3.0, "600 K": 8.4, "900 K": 15}, "doping_at_that_power_factor_per_cm3": {"300 K": 3e+19, "600 K": 1e+20, "900 K": 2e+20}, "seebeck_coefficient_at_that_power_factor_microvolt_per_K": {"300 K": -129, "600 K": -130, "900 K": -134}, "gap_of_these_bands_eV": 6.44}, "structure": {"cell": {"a": 5.218, "c": 12.646}, "sites": [["N", "4b", 0, 0.5, 0.25], ["H", "16l", 0.1123, 0.6123, 0.2026], ["Ga", "4c", 0, 0, 0], ["F", "8f", 0, 0, 0.1452], ["F", "8h", 0.1825, 0.6825, 0]], "relaxed_in": "r²SCAN+rVV10", "starting_structure": "a calculated one from the Materials Project"}, "ground_state": {"method": "r²SCAN+rVV10", "program": "dft", "energy_above_hull_meV_per_atom": 26, "magnetic_order": "none"}, "notes_on_the_results": {"notes": ["The bands have a gap of 6.44 eV, against a gap of 6.45 eV without spin–orbit coupling.", "Within 0.3 eV of their bottom, the conduction bands have minima at Γ (one valley).", "A null Seebeck coefficient at one doping is where the Fermi level would lie over 0.5 eV beyond the gap, which wasn't calculated.", "The remaining notes are on the crystal's structure and ground state.", "The crystal lies 26 meV per atom above another structure of this formula, one built by analogy with a form of NH₄AlF₄, in space group P4_2/mbc."]}, "run_times": {"this_property": ["r²SCAN single point, 2 runs (20 atoms): 7 s (75 k-points) and 10 s (200 k-points) on 4 vCPUs (AMD EPYC).", "r²SCAN single point with band energies, 2 runs (20 atoms, 75 k-points): 7 s (bands at 10 k-points) and 10 s (bands at 38 k-points) on 4 vCPUs (AMD EPYC).", "r²SCAN+SOC single point with band energies, 3 runs (20 atoms, 75 k-points): from 7 s (bands at 27 k-points) to 16 s (bands at 43 k-points) on 16 vCPUs (AMD EPYC), summing to 31 s.", "BoltzTraP2, band interpolation and Boltzmann transport (20 atoms, 15 bands, 65 irreducible k-points): 6 s on 4 vCPUs (AMD EPYC).", "BoltzTraP2, band interpolation and search for valleys (20 atoms, 15 bands, 65 irreducible k-points): 3 s on 4 vCPUs (AMD EPYC).", "Together these used 11 vCPU-minutes."]}}